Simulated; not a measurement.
{"formula": "Y5RhAu2", "space_group": "Pbam", "property": "Bader charges", "method": {"name": "r²SCAN, with Bader's analysis of the density", "program": "our DFT code", "known_error": "In our tests on over 100 crystals, our DFT code's and VASP's mean charges of an element differed by 0.01 e in the median, and by about 0.3 e at most, in perchlorates, where our DFT code's match a calculation with all the electrons."}, "notes": ["Sites are numbered by element in the order of the structure's list, and are given only where an element's atoms differ by 0.05 e or more.", "A Bader charge is not an oxidation state: in a salt it's usually smaller, and in an alloy it also counts how the atoms share the space.", "Our own script averages the atoms' charges, and gives any maximum of the density on a bond between two like atoms of a non-metal or metalloid to those atoms.", "Electrons between the atoms, as in an electride, count as an atom's unless the density has a maximum there.", "The values leave out spin–orbit coupling."], "structure": {"cell": {"a": 7.34, "b": 11.593, "c": 4.746}, "sites": [["Y", "2a", 0, 0, 0], ["Y", "4g", 0.153, 0.2962, 0], ["Y", "4h", 0.182, 0.5871, 0.5], ["Rh", "2c", 0, 0.5, 0], ["Au", "4h", 0.0674, 0.8383, 0.5]], "relaxed_in": "r²SCAN", "starting_structure": "a calculated one from the Alexandria database"}, "values": {"mean_charges_e": {"Y": 1.52, "Rh": -2.8, "Au": -2.39}, "charges_of_unlike_sites_e": {"Y1": 1.49, "Y2": 1.54, "Y3": 1.5}, "mean_basin_volumes_Å3": {"Y": 17.7, "Rh": 37.8, "Au": 37.8}}, "ground_state": {"method": "r²SCAN", "program": "our DFT code", "energy_above_hull_meV_per_atom": 19, "magnetic_order": "none"}, "run_times": {"this_property": ["Our DFT code, r²SCAN single point with Bader charges (16 atoms, 210 k-points): 42 s on 16 vCPUs (Intel Xeon)."]}}